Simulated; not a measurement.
{"formula": "MoNi3Pt4", "space_group": "I4/mmm", "property": "magnetic ground state among collinear orders", "method": {"name": "r²SCAN", "program": "dft", "known_error": "On metals of V to Ni other than oxides and halides in our tests, it told rightly whether a magnet has a net moment or is an antiferromagnet in 82 of 96, made strong magnets' net moments 14% too large on average, and gave moments to 13 of 22 that have no magnetic order. Its competing phases and elements may have used any of our builds. Put on one zero, their energies agreed within 0.13 meV per atom in nine of ten, but about one magnetic run in fifty ended in another state."}, "notes": ["The moments are spins alone, and a site's is that within a sphere whose radius is about 0.4 of its atom's shortest bond.", "A label such as Ni2 counts that element's sites, in the structure's order.", "The values with spin–orbit coupling rest on a further run, with no atom moved and the spins started along c. All the others leave it out.", "Plain r²SCAN's moments in the antiferromagnetic metals that we tested were about right where the measured ones are large, but 1 to 2 μB too high where those are about 2 μB or less. Plain r²SCAN also gives moments, small or large, to many metals that have no magnetic order."], "caution": "Some of these results are doubtful; see the notes after them.", "values": {"magnetic_order": "antiferromagnetic", "kind_of_order_is_decided_in_this_method": false, "net_moment_μB_per_formula_unit": 0.0, "site_moments_μB": {"Ni2": [0.89, -0.89], "Pt": [0.15, -0.15]}, "with_spin_orbit": {"sizes_of_spin_moments_μB": {"Ni": {"from": 0.0, "to": 0.84}, "Pt": 0.13}}, "without_it_on_the_same_k_points": {"sizes_of_spin_moments_μB": {"Ni": {"from": 0.0, "to": 0.9}, "Pt": 0.15}}, "list_of_orders": [{"order": "the ground state's order (spins opposed in none of the Ni2–Ni2 pairs at 2.71 Å and all at 7.35 Å)", "energy_meV_per_magnetic_atom": -2.5}, {"order": "parallel spins (0.4 to 1.0 μB on Ni)", "energy_meV_per_magnetic_atom": 0}, {"order": "spins opposed in half of the Ni2–Ni2 pairs at 2.71 Å, all of the Ni1–Ni2 pairs at 3.67 Å and none of the Ni2–Ni2 pairs at 7.35 Å", "energy_meV_per_magnetic_atom": 4.1}, {"order": "spins opposed in all of the Ni2–Ni2 pairs at 2.71 Å and none at 7.35 Å", "energy_meV_per_magnetic_atom": 32}]}, "structure": {"cell": {"a": 3.831, "c": 14.844}, "sites": [["Mo", "2a", 0, 0, 0], ["Ni", "2b", 0, 0, 0.5], ["Ni", "4e", 0, 0, 0.2529], ["Pt", "8g", 0, 0.5, 0.1258]], "relaxed_in": "r²SCAN", "starting_structure": "a calculated one from the Alexandria database"}, "ground_state": {"method": "r²SCAN", "program": "dft", "energy_above_hull_meV_per_atom": 55}, "notes_on_the_results": {"notes": ["By their coarse meshes of k-points, the list's energies can be several meV off.", "The magnetic order is undecided, since the lowest states are too close to rank with confidence. One of them has a net moment of 3.1 μB per formula unit, and the values are for another. Spins are parallel out to 6.06 Å, and opposed in all of the Ni2–Ni2 pairs at 7.33 Å and in all at 7.51 Å. The spins form alternating (001) layers, 7.4 Å apart.", "This is the lowest state found from 12 collinear starts. The list's distances and energies, per magnetic atom, are from rougher runs with fewer k-points, on the structure relaxed from parallel spins. With the two compared states relaxed and with the full k-points, this state lies 2.9 meV per magnetic atom below parallel spins. The list leaves out further states, from +20 up. The atoms that count as magnetic here are 2/3 of the Ni."]}}